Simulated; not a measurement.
{"formula": "Zr5NiPb3", "space_group": "P6_3/mcm", "property": "electric field gradients and quadrupole couplings", "method": {"name": "r²SCAN", "program": "our DFT code", "known_error": "In our tests on 74 crystals, 83 quadrupole couplings of various elements lay typically 10% from the measured ones, and within 25% four times in five, though small ones can be far off."}, "notes": ["The gradients are for atoms at rest. Vzz is the tensor's principal value of largest size. A coupling is the size of eQVzz/h, for the isotope's tabulated quadrupole moment Q (Stone, IAEA, INDC(NDS)-0833, 2021). A site's number counts its element's sites in the structure's order.", "Spin–orbit coupling is left out, which can move the gradients at and beside Pb. In our tests it moved some heavy elements' by next to nothing, and Bi's in Bi₂Se₃ by over half.", "The gradient at Ni is less sure than the known error says. In our repeats of gradients over 0.3 × 10²¹ V/m² that passed our other checks, our DFT code's and VASP's sizes differed by over a quarter at 17 of 48 sites of Ni and 12 of 44 of Ir, against 4% of all others.", "We haven't compared a gradient at Pb with measurement, so the known error doesn't cover it."], "caution": "Some of these results are doubtful; see the notes after them.", "structure": {"cell": {"a": 8.744, "c": 5.922}, "sites": [["Zr", "4d", "1/3", "2/3", 0], ["Zr", "6g", 0.2461, 0, 0.25], ["Ni", "2b", 0, 0, 0], ["Pb", "6g", 0.6073, 0, 0.25]], "relaxed_in": "r²SCAN", "starting_structure": "a calculated one from the Open Quantum Materials Database"}, "values": {"sites": {"Zr1": {"Vzz_1e21_V_per_m2": -2.38, "asymmetry": 0.0, "isotope": "91Zr", "quadrupole_coupling_size_MHz": 10.1, "highest_NQR_line_MHz": 3.04}, "Zr2": {"Vzz_1e21_V_per_m2": 1.93, "asymmetry": 0.88, "isotope": "91Zr", "quadrupole_coupling_size_MHz": 8.23, "highest_NQR_line_MHz": 2.22}, "Ni": {"Vzz_1e21_V_per_m2": 2.07, "asymmetry": 0.0, "Vzz_axis": "along c", "isotope": "61Ni", "quadrupole_coupling_size_MHz": 8.12, "highest_NQR_line_MHz": 4.06}, "Pb": {"Vzz_1e21_V_per_m2": 21.5, "asymmetry": 0.94}}}, "ground_state": {"method": "r²SCAN", "program": "our DFT code", "energy_above_hull_meV_per_atom": 0, "magnetic_order": "none"}, "notes_on_the_results": {"notes": ["At Ni, a coarser mesh of k-points changes the gradient by 10%.", "By Löwdin's projections, Ni's d orbitals hold 8.79 electrons, and dxy + dx²−y² − (dxz + dyz)/2 − dz² is +0.04, with z along the axis of Vzz. These counts move charge from anions to cations, so they compare only between sites with like neighbours, and to about 0.03 electron. A positive imbalance makes Vzz more positive, but uneven p orbitals, which aren't counted, often outweigh it.", "At Zr1, Zr2 and Pb, a coarser mesh of k-points may change the gradient by up to a quarter, or by 0.04 × 10²¹ V/m² where it is small.", "Where the asymmetry is near 1, Vzz's sign and axis say little."]}, "run_times": {"this_property": ["Our DFT code, r²SCAN single point with electric field gradients, 2 runs (18 atoms): 17 s (324 k-points) and 23 s (704 k-points) on 16 vCPUs (AMD EPYC).", "Our DFT code, r²SCAN single point (18 atoms, 324 k-points): 23 s on 16 vCPUs (AMD EPYC).", "Together these used 17 vCPU-minutes."]}}